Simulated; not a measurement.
{"formula": "NaLuS2", "space_group": "R-3m", "property": "Seebeck coefficient against doping and temperature", "of": {"carriers": "electrons"}, "method": {"name": "Boltzmann equation at a constant relaxation time, on HSE06's bands with spin–orbit coupling, as our own script fitted them to its levels and r²SCAN's", "program": "The DFT code and BoltzTraP2 26.3.1", "known_error": "In our only tests with gaps over 1 eV in r²SCAN, on three oxides and TiCoSb, whose gaps reach 2.2 eV, it fell short of all 14 measured coefficients, typically by a third."}, "notes": ["BoltzTraP2 interpolated the bands from 276 k-points that symmetry leaves distinct, and misses further points near the edges by about 1 meV.", "Each mass is that of one parabolic band with as many electrons and the same conductivity or Seebeck coefficient.", "The values without an axis are for grains of all orientations side by side.", "While one sign of carrier conducts, the coefficient depends on how the relaxation time changes with energy, and not on its length. The second set of values has scattering in proportion to the density of states, which in doped crystals missed measurements by more, nearly always falling short, and sometimes had the wrong sign.", "The highest power factor is sought among the dopings of 10¹⁷ to 10²¹ per cm³ that give the coefficient the carriers' own sign, and leave the Fermi level within 0.5 eV of the gap.", "Doping only moves the Fermi level in the static crystal's bands, which is crude at 10²¹ per cm³. Phonon drag and polarons are left out, and whether the crystal can be so doped or so heated isn't calculated.", "The remaining notes are on the crystal's structure and ground state.", "The gap in r²SCAN is typically 20 to 30% too narrow, by our tests."], "values": {"net_doping_per_cm3": [1e+18, 1e+19, 1e+20, 1e+21], "seebeck_coefficient_microvolt_per_K": {"300 K": [-528, -332, -150, -41], "600 K": [-619, -422, -230, -79], "900 K": [-674, -476, -281, -114]}, "seebeck_coefficient_with_scattering_by_density_of_states_microvolt_per_K": {"300 K": [-478, -284, -112, -21], "600 K": [-569, -372, -184, -45], "900 K": [-621, -423, -230, -70]}, "seebeck_coefficient_by_axis_microvolt_per_K": {"a": {"300 K": [-529, -333, -151, -42], "600 K": [-621, -424, -232, -83], "900 K": [-677, -479, -285, -119]}, "c": {"300 K": [-526, -329, -148, -36], "600 K": [-613, -416, -223, -68], "900 K": [-662, -464, -268, -94]}}, "conductivity_over_relaxation_time_1e18_per_ohm_m_s": {"300 K": [0.056, 0.56, 5.5, 50], "600 K": [0.054, 0.54, 5.3, 49], "900 K": [0.052, 0.52, 5.1, 48]}, "conductivity_over_relaxation_time_by_axis_1e18_per_ohm_m_s": {"a": {"300 K": [0.064, 0.64, 6.3, 58], "600 K": [0.062, 0.62, 6.1, 58], "900 K": [0.06, 0.6, 6.0, 57]}, "c": {"300 K": [0.041, 0.4, 3.9, 32], "600 K": [0.038, 0.38, 3.7, 31], "900 K": [0.035, 0.35, 3.4, 29]}}, "fermi_level_above_the_conduction_band_bottom_eV": {"300 K": [-0.09, -0.03, 0.05, 0.26], "600 K": [-0.24, -0.12, 0.01, 0.25], "900 K": [-0.42, -0.23, -0.04, 0.23]}, "conductivity_mass_in_electron_masses": {"300 K": [0.5, 0.5, 0.51, 0.57], "600 K": [0.52, 0.52, 0.53, 0.58], "900 K": [0.54, 0.54, 0.55, 0.59]}, "seebeck_mass_in_electron_masses": {"300 K": [1.3, 1.3, 1.3, 1.4], "600 K": [1.3, 1.3, 1.3, 1.4], "900 K": [1.3, 1.4, 1.4, 1.4]}, "highest_power_factor_over_relaxation_time_1e10_W_per_m_K2_s": {"300 K": 13, "600 K": 35, "900 K": 63}, "doping_at_that_power_factor_per_cm3": {"300 K": 1e+20, "600 K": 4e+20, "900 K": 7e+20}, "seebeck_coefficient_at_that_power_factor_microvolt_per_K": {"300 K": -130, "600 K": -134, "900 K": -132}, "gap_of_these_bands_eV": 3.21}, "structure": {"cell": {"a": 3.886, "c": 19.825}, "sites": [["Na", "3a", 0, 0, 0], ["Lu", "3b", 0, 0, 0.5], ["S", "6c", 0, 0, 0.2414]], "relaxed_in": "r²SCAN", "starting_structure": "a measured one from the Crystallography Open Database"}, "ground_state": {"method": "r²SCAN", "program": "dft", "energy_above_hull_meV_per_atom": 0, "magnetic_order": "none"}, "notes_on_the_results": {"notes": ["The bands are r²SCAN's, corrected by a fit to HSE06's own levels at 58 k-points. Near the edges the fit misses a point that is left out of it by about 4 meV, on average.", "The bands have a gap of 3.21 eV, against a gap of 2.63 eV in r²SCAN with spin–orbit coupling.", "Within 0.3 eV of their bottom, the conduction bands have minima at the zone-boundary point k = (0, 0.5, 1) (3 valleys). Here k is in the reciprocal axes of the conventional cell. Valleys with a barrier of under 15 meV between them count as one."]}, "run_times": {"this_property": ["r²SCAN+SOC single point with band energies, 5 runs (4 atoms, 108 k-points): from 5 s (bands at 10 k-points) to 21 s (bands at 75 k-points) on 4 vCPUs, summing to 66 s.", "r²SCAN+SOC single point with band energies (4 atoms, 108 k-points, bands at 149 k-points): 11 s on 16 vCPUs (AMD EPYC).", "Gaussian-process model of a hybrid's correction to the bands, 3 runs: 1 to 2 s each on 4 vCPUs (AMD EPYC), summing to 5 s.", "HSE06+SOC single point with band energies, 2 runs (4 atoms, 64 k-points, light settings): 32 s (bands at 28 k-points) and 38 s (bands at 20 k-points) on 16 vCPUs (AMD EPYC).", "BoltzTraP2, band interpolation and Boltzmann transport (4 atoms, 4 bands, 276 irreducible k-points): 8 s on 4 vCPUs (AMD EPYC).", "BoltzTraP2, band interpolation and search for valleys (4 atoms, 4 bands, 276 irreducible k-points): 5 s on 4 vCPUs (AMD EPYC).", "Together these used 27 vCPU-minutes."]}}